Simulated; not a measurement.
{"material": "amorphous In₆₉Zn₃₁ oxide", "family": "amorphous oxide semiconductors", "design": {"base": "In", "second": "Zn", "second_percent": 31, "third": null, "third_percent": 0, "fourth": null, "fourth_percent": 0}, "nominal_atomic_percent": {"In": 29.42, "O": 57.36, "Zn": 13.22}, "method": "The learned potential PET-MAD-S 1.6 cooled 6 melts of about 102 atoms (starting temperature 2900 to 3300 K) at 68 to 210 K/ps, with its pressure corrected to DFT's, to 45% of their starting temperature, and then to 300 K in a few ps. r²SCAN+rVV10 then relaxed each glass's atoms and volume at 0 K. Springs kept the hot anions from pairing. So fast a quench leaves more disorder than a real glass has, and the composition may really crystallise or unmix. VASP then calculated the cells in r²SCAN+rVV10 at one k-point, without spin. A cell counts as relaxed if no force is over 0.15 eV/Å. A learned potential proposes how the ions follow a strain or a field, and directions in which it slides are pinned. That can leave one cell's modulus a fifth too high. The moduli are Voigt's averages, an upper bound. Neighbours are counted within 1.32 times the cation's usual distance to its three nearest anions, and their means are over the cations. The mean bond length averages each kind of bond's median. The formation energy is from the elements' crystals and molecules, whose runs had their own cutoff and k-meshes, with no correction. The electrons' responses are plain r²SCAN's. ε∞ is from our DFT code, by perturbation theory on a 3×3×3 mesh, with the cells as VASP had relaxed them. The ions' part of κ is VASP's, with Born charges from a finite field at one k-point. The spectrum is VASP's, of independent electrons on a 3×3×3 mesh, with the empty bands raised by HSE06's shift. Tauc's line is fitted where α is 30,000 to 200,000 per cm, and no gap is given where it ends well below the cells' lowest transitions. The index is at 633 nm, from our DFT code's ε∞, with that spectrum's dispersion.", "check_against_measurements": {"summary": "Against measurements on dense films and bulk glasses of oxides and oxynitrides, this method's mean error, and its root-mean-square error in a change, were: density 1% low and 5% (45 cases); Young's modulus 18% low and 21% (29 cases); index 1% high and 3% (34 cases); dielectric constant κ 3% low and 37% (76 cases); Tauc gap 13% low and 23% (31 cases, and 1 with no value). Over amorphous materials of all sorts, they were 1% high and 2% for 50 bond lengths, and 1% high and 13% for 53 coordination numbers. No formation energy or thermal conductivity was compared. Those cases had ε∞ from VASP's finite field at one k-point, so the index and κ with our DFT code's ε∞ haven't been compared with measurements.", "properties": {"density": {"bar": "met", "least_change_taken_as_resolved": "12%"}, "Young's modulus": {"bar": "missed, with an error in a change of 21% (23% among films), against a bar of 11% and 64% for predicting no change", "least_change_taken_as_resolved": "26%"}, "refractive index": {"bar": "missed, with an error in a change of 4.1% among films, against a bar of 3.5% and 19% for predicting no change", "least_change_taken_as_resolved": "7%"}, "dielectric constant κ": {"bar": "missed, with an error in a change of 37% (45% among films), against a bar of 15% and 90% for predicting no change", "least_change_taken_as_resolved": "57%"}, "mean bond length": {"bar": "missed, with an error in a change of 2.7% among films, against a bar of 2% and 22% for predicting no change", "least_change_taken_as_resolved": "4%"}, "mean coordination number": {"bar": "missed, with an error in a change of 13% (15% among films), against a bar of 10% and 69% for predicting no change", "least_change_taken_as_resolved": "17%"}}}, "density_g_per_cm3": {"mean": 6.632, "standard_error": 0.032, "cells": 6}, "youngs_modulus_gpa": {"mean": 108.46, "standard_error": 1.941, "cells": 6}, "refractive_index": {"mean": 2.222, "standard_error": 0.009, "cells": 4}, "static_dielectric_constant": {"mean": 15.783, "standard_error": 0.299, "cells": 4}, "mean_coordination": {"mean": 5.261, "standard_error": 0.029, "cells": 6}, "mean_bond_length_angstrom": {"mean": 2.122, "standard_error": 0.003, "cells": 6}, "formation_energy_ev_per_atom": {"mean": -1.709, "standard_error": 0.005, "cells": 6}, "reuss_lower_bound_on_youngs_modulus_gpa": 95.936, "neighbours": {"In": {"O": {"number": 5.661, "median_distance_angstrom": 2.164}}, "O": {"In": {"number": 2.903, "median_distance_angstrom": 2.164}, "Zn": {"number": 1.009, "median_distance_angstrom": 2.004}}, "Zn": {"O": {"number": 4.37, "median_distance_angstrom": 2.004}}}, "notes_on_the_results": {"remarks": ["3 of the 6 melts showed Bragg peaks at first, and ended amorphous only when cooled again, faster.", "HSE06's highest filled and lowest empty levels at Γ, which may be a defect's, lie 1.99, 1.71, 2.04, 2.05 eV apart in the cells. It puts the six levels on each side of the gap 1.13 eV further apart, on average, than r²SCAN does.", "No Tauc gap is given, since the fitted line ends below the cells' lowest transitions.", "The cells' own indices are 2.239, 2.206, 2.237, 2.208, and those cells' mean density is 6.633 g/cm³.", "These cells' mean spectrum absorbs at the index's wavelength (α is about 2,000 cm⁻¹), so that figure is the real part."]}, "run_times": ["r²SCAN response to a field in our DFT code, 4 runs (101 to 103 atoms): 30 to 35 s each on one H100."]}